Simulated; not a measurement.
{"formula": "Tl2PtBr2Cl4", "space_group": "I4/mmm", "property": "effective masses", "method": {"name": "r²SCAN+rVV10 without spin–orbit coupling or phonons, as the bare bands' conductivity masses, averaged over each edge's carriers at 300 K", "program": "The DFT code and BoltzTraP2 26.3.1", "known_error": "In our tests against HSE06 with spin–orbit coupling, r²SCAN's mean masses were 8% off for the electrons of 12 semiconductors and 13% off for the holes of nine, which were mostly too light."}, "notes": ["A carrier's mass is the harmonic mean over directions.", "The distance to the next band is the least at one k-point, among the states within 0.1 eV of the edge.", "Coordinates of k are in the reciprocal axes of the conventional cell.", "The remaining notes are on the crystal's structure and ground state.", "In our tests on compounds of Rh, Ir, Pd, Pt or Au with oxygen or a halogen, the gap in r²SCAN+rVV10 was typically 30 to 50% narrower than HSE06's, which may itself be too wide."], "structure": {"cell": {"a": 6.96, "c": 9.911}, "sites": [["Tl", "4d", 0, 0.5, 0.25], ["Pt", "2a", 0, 0, 0], ["Br", "4e", 0, 0, 0.2493], ["Cl", "8h", 0.2365, 0.2365, 0]], "relaxed_in": "r²SCAN+rVV10", "starting_structure": "a calculated one from the Alexandria database"}, "values": {"electron_mass_mₑ": 0.56, "electron_masses_by_direction_mₑ": {"in the ab plane": 0.65, "along c": 0.43}, "electron_density_of_states_mass_mₑ": 0.55, "effective_density_of_conduction_states_at_300_K_per_cm3": 1e+19, "conduction_bottom_at": "zone-boundary point k = (0, 0, 1)", "distance_to_the_next_conduction_band_eV": 1.12, "hole_mass_mₑ": 1.6, "hole_masses_by_direction_mₑ": {"in the ab plane": 1.2, "along c": 5.5}, "hole_density_of_states_mass_mₑ": 3.3, "effective_density_of_valence_states_at_300_K_per_cm3": 1.5e+20, "valence_top_at": "zone-boundary point k = (0.5, 0.5, 0)", "distance_to_the_next_valence_band_eV": 0.0}, "ground_state": {"method": "r²SCAN+rVV10", "program": "dft", "energy_above_hull_meV_per_atom": 3, "magnetic_order": "none"}, "run_times": {"this_property": ["r²SCAN+rVV10 single point with band energies (9 atoms, 75 k-points, bands at 30 k-points): 19 s on 4 vCPUs (Intel Xeon).", "r²SCAN+rVV10 single point with band energies, 5 runs (9 atoms, 75 k-points): from 7 s (bands at 165 k-points) to 24 s (bands at 320 k-points) on 16 vCPUs (Intel Xeon), summing to 66 s.", "BoltzTraP2, band interpolation and Boltzmann transport (9 atoms, 6 bands, 502 irreducible k-points): 15 s on 4 vCPUs (AMD EPYC).", "Together these used 20 vCPU-minutes."]}}